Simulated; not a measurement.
{"formula": "K2MgHgF6", "space_group": "Fm-3m", "property": "band gap", "method": {"name": "HSE06, without phonons or spin–orbit coupling, but for the values that name the coupling", "program": "our DFT code"}, "notes": ["The change that spin–orbit coupling makes to the gap is from HSE06 made self-consistent with it."], "values": {"band_gap_eV": 5.15, "gap_type": "direct", "valence_top_at": "Γ", "conduction_bottom_at": "Γ", "least_direct_gap_eV": 5.15, "band_gap_with_spin_orbit_eV": 5.03, "least_direct_gap_with_spin_orbit_eV": 5.03}, "structure": {"cell": {"a": 8.477}, "sites": [["K", "8c", 0.25, 0.25, 0.25], ["Mg", "4a", 0, 0, 0], ["Hg", "4b", 0.5, 0.5, 0.5], ["F", "24e", 0.2323, 0, 0]], "relaxed_in": "r²SCAN", "starting_structure": "a calculated one from the Alexandria database"}, "ground_state": {"method": "r²SCAN", "program": "our DFT code", "energy_above_hull_meV_per_atom": 29, "band_gap_eV": 3.78, "band_gap_with_spin_orbit_eV": 3.66, "magnetic_order": "none"}, "repeats": [{"of": "relaxation and ground state", "report": ["VASP relaxed K₂MgHgF₆ again in r²SCAN, from our DFT code's structure but with its own starting spins, with VASP's own PAW files and energies of the elements. Our DFT code's values are in brackets.", "It has space group Fm-3m, with a = 8.468 Å (8.477 Å), and no atom shifted by more than 0.003 Å within the cell.", "Formation energy: −2.862 eV per atom (−2.848).", "Volume: 15.18 Å³ per atom (15.23).", "Gap in HSE06: 5.15 eV (5.15).", "Gap in r²SCAN: 3.77 eV (3.78).", "For the gap, VASP ran HSE06 on a coarse k-mesh. Its gap is corrected by the change in our DFT code's from that mesh to the ground state's, which is under 0.01 eV."], "run_times": {"this_calculation": ["The learned potential PET-OMat, finite-difference Hessian to precondition DFT's relaxation (10 atoms): 8 s on 4 vCPUs (AMD EPYC).", "Our DFT code, HSE06 single point with band energies (10 atoms, 16 k-points, bands at 2 k-points): 7 s on 16 vCPUs (Intel Xeon)."]}}], "notes_on_the_results": {"notes": ["The valence bands are as high at X, to within 0.01 eV."], "on_the_method": {"known_error": "In our tests on ten ionic halides to which it gave 4 to 6 eV, HSE06 was 1.1 to 2.6 eV narrower than the measured band gap."}}, "run_times": {"this_property": ["Our DFT code, HSE06 single point (10 atoms, 4×4×4 k-mesh): 11 s on 16 vCPUs (Intel Xeon).", "Our DFT code, HSE06 single point with band energies (10 atoms, 3×3×3 k-mesh, bands at 1 k-point): 11 s on 16 vCPUs (Intel Xeon).", "Our DFT code, HSE06+SOC single point with band energies (10 atoms, 3×3×3 k-mesh, bands at 1 k-point): 31 s on 16 vCPUs (Intel Xeon).", "Together these used 14 vCPU-minutes."]}}